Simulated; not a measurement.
{"formula": "SrCuAtO6", "space_group": "P312", "property": "magnetic ground state among collinear orders", "method": {"name": "r²SCAN+U (U = 3 eV on Cu)", "program": "dft", "known_error": "It can choose the wrong order, or give one to a crystal that really has none, and on three antiferromagnets of divalent Cu in our tests, r²SCAN with a U made the strongest coupling 1.3 to 1.9 times the measured one."}, "notes": ["The moments are spins alone, and a site's is that within a sphere whose radius is about 0.4 of its atom's shortest bond.", "The values with spin–orbit coupling rest on a further run, with no atom moved and the spins started along c. All the others leave it out.", "Nearly all the compounds of At from which the hull is built are copies of like elements' compounds, so a missing competing phase is likelier than usual.", "Spin–orbit coupling, left out unless a result names it, is strong in At. In our r²SCAN tests it raised four astatides' formation energies by 0.2 eV per At atom, lowered KAtF₄'s by as much, and narrowed the astatides' gaps by up to 0.9 eV.", "In our tests on ten oxides and oxychlorides of divalent Cu, the gap in r²SCAN with a U missed measured ones by 0.4 eV on average, and was from 1.0 too narrow to 0.4 too wide."], "caution": "Some of these results are doubtful; see the notes after them.", "structure": {"cell": {"a": 5.238, "c": 5.443}, "sites": [["Sr", "1a", 0, 0, 0], ["Cu", "1d", "1/3", "2/3", 0.5], ["At", "1f", "2/3", "1/3", 0.5], ["O", "6l", 0.001, 0.3762, 0.7064]], "relaxed_in": "r²SCAN+U (U = 3 eV on Cu)", "starting_structure": "a guess, made by putting other elements into another crystal's structure, with its cell estimated from like compounds, by learned potentials and a fit to DFT's volumes"}, "values": {"magnetic_order": "antiferromagnetic", "kind_of_order_is_decided_in_this_method": true, "net_moment_μB_per_formula_unit": 0.0, "site_moments_μB": {"Cu": [1.0, -1.0], "O": [0.17, -0.17, 0.14, -0.14]}, "with_spin_orbit": {"sizes_of_spin_moments_μB": {"Cu": 1.0, "O": 0.15}}, "without_it_on_the_same_k_points": {"sizes_of_spin_moments_μB": {"Cu": 1.0, "O": 0.15}}, "list_of_orders": [{"order": "the ground state's order (spins opposed in 2/3 of the Cu–Cu pairs at 5.24 Å and all at 5.44 Å)", "energy_meV_per_magnetic_atom": -2.8}, {"order": "spins opposed in 2/3 of the Cu–Cu pairs at 5.24 Å and none at 5.44 Å", "energy_meV_per_magnetic_atom": -2.7}, {"order": "spins opposed in none of the Cu–Cu pairs at 5.24 Å and all at 5.44 Å", "energy_meV_per_magnetic_atom": -0.4}, {"order": "parallel spins", "energy_meV_per_magnetic_atom": 0}]}, "ground_state": {"method": "r²SCAN+U", "program": "dft", "energy_above_hull_meV_per_atom": 88}, "notes_on_the_results": {"notes": ["By their coarse meshes of k-points, the list's energies can be several meV off.", "Spins are opposed in 2/3 of the Cu–Cu pairs at 5.24 Å and in all at 5.44 Å. The spins form alternating (101) layers, 3.5 Å apart.", "This is the lowest state found from five collinear starts. The list's distances and energies, per Cu, are from rougher runs with fewer k-points, on the structure relaxed from parallel spins. With the full k-points, and relaxed only where that promised a gain, this state lies 2.8 meV per Cu below parallel spins. Relaxing this order promised next to no gain, so its structure is the one to which the parallel start relaxed. The list leaves out the state without moments, which lies at +892."]}}